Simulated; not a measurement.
{"formula": "LaAgHg", "space_group": "P-6m2", "property": "orbital make-up of the electronic states", "method": {"name": "r²SCAN, with Löwdin's projections of the states", "program": "our DFT code", "known_error": "In our tests on 61 crystals, our DFT code and VASP agreed within 0.05 eV on a centre and 1 point on a share nine times in ten, but another choice of orbitals often changes a share by 10 to 60% of itself, and typically moves a centre by 0.1 eV, or by 0.3 for an early metal's d and 0.7 for a metal's p."}, "notes": ["Our DFT code projects the states on free atoms' orbitals, made orthogonal by Löwdin's method, and our own script averages over energy, so counts and shares are approximate.", "A shell's centre is the mean energy of the middle 80% of its filled states, over all its element's atoms, and its marks are the means around their 10% and 90% points. Its count includes its share of the bonds, so a formally empty shell has one too.", "Energies are from the Fermi level, and states are counted down to −12 eV, or −17 for La 5d and Hg 5d. A shell may have gaps between its marks, so its centre is a mean and needn't be a level. Weight in a distant band can pull a mark far out, and the centre too.", "Densities of states are of both spins, and are converged to about 5%, except beside narrow peaks and in dips. Those at the Fermi level are averaged over about 0.1 eV, so beside a steep edge they take in its tail.", "The rest of the states lies in shells that aren't named, such as most elements' outer s, or in no orbital, as between the atoms. Most metals' empty p shells aren't projected on, so their neighbours' counts and shares take in part of that weight.", "The d shell of La is wide enough to take in part of the neighbours' states, so its weight in the filled states and at the Fermi level can be too high.", "The f shell of La is empty in the free atom, so its count is mixed in from other states, and its weight in the filled states and at the Fermi level depends much on the projection.", "These states are calculated without spin–orbit coupling, which would split Hg 5d."], "values": {"filled_shells": {"La 5d": {"electrons_per_atom": 2.5, "centre_eV": -1.93, "lower_mark_eV": -6.2, "upper_mark_eV": -0.2}, "La 4f": {"electrons_per_atom": 0.2, "centre_eV": -1.39, "lower_mark_eV": -5.9, "upper_mark_eV": -0.1}, "Ag 4d": {"electrons_per_atom": 9.8, "centre_eV": -4.87, "lower_mark_eV": -5.7, "upper_mark_eV": -4.3}, "Hg 5d": {"electrons_per_atom": 9.9, "centre_eV": -7.71, "lower_mark_eV": -7.9, "upper_mark_eV": -7.1}}, "states_at_the_fermi_level_per_eV_per_atom": 0.48, "mean_states_per_eV_per_atom_in_ranges_from_the_fermi_level": {"−1.5 to 0 eV": 0.53, "−0.3 to 0 eV": 0.66, "0 to 0.3 eV": 0.53, "0 to 1.5 eV": 0.76}, "shares_at_the_fermi_level_percent": {"La 5d": 55, "La 4f": 8, "Ag 4d": 2, "Hg 5d": 1, "the rest": 33}, "states_at_the_fermi_level_per_eV_per_atom_of_its_element": {"La 5d": 0.8, "La 4f": 0.12, "Ag 4d": 0.031, "Hg 5d": 0.014}}, "structure": {"cell": {"a": 4.926, "c": 3.621}, "sites": [["La", "1a", 0, 0, 0], ["Ag", "1d", "1/3", "2/3", 0.5], ["Hg", "1f", "2/3", "1/3", 0.5]], "relaxed_in": "r²SCAN", "starting_structure": "a calculated one from the Alexandria database"}, "ground_state": {"method": "r²SCAN", "program": "our DFT code", "energy_above_hull_meV_per_atom": 0, "magnetic_order": "none"}, "notes_on_the_results": {"notes": ["Within 1.5 eV of the Fermi level the density of states, per eV and atom and averaged over about 0.1 eV, is highest (1.05) at +0.80 eV. It stays above half of that from +0.18 to +1.08 eV. Within 1.5 eV of the Fermi level it is lowest (0.22) at −1.15 eV."]}, "run_times": {"this_property": ["Our DFT code, r²SCAN single point with density of states (3 atoms, 640 k-points, 4,608-point k-mesh for the density of states): 41 s on 4 vCPUs (Intel Xeon)."]}}